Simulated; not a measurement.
{"formula": "Nb2Pd3Se8", "space_group": "Pbam", "property": "point defect", "of": {"defect": "As on Se's site", "site": ["Se", "4g", 0.0316, 0.8427, 0]}, "method": {"name": "HSE06 supercell at one k-point, with the atoms held where r²SCAN left them after a search in PBEsol, and corrected for its size", "program": "VASP 6.6.1, with our DFT code for the band gap and the permittivities, and pydefect 0.10.1 for the correction"}, "notes": ["Only the nearest neighbours are listed, so longer bonds may be left out."], "values": {"host_band_gap_eV": 1.01, "stable_charges": [0, -1], "transition_levels": [{"charges": "0/-1", "above_valence_band_eV": 0.29, "below_conduction_band_eV": 0.72}]}, "structure": {"cell": {"a": 11.029, "b": 15.384, "c": 3.592}, "sites": [["Pd", "2a", 0, 0, 0], ["Pd", "4g", 0.1398, 0.2776, 0], ["Nb", "4h", 0.2, 0.8776, 0.5], ["Se", "4g", 0.0316, 0.8427, 0], ["Se", "4g", 0.2227, 0.0011, 0], ["Se", "4h", 0.0672, 0.3756, 0.5], ["Se", "4h", 0.2341, 0.7131, 0.5]], "relaxed_in": "r²SCAN", "starting_structure": "a calculated one from the Materials Project"}, "ground_state": {"method": "r²SCAN", "program": "our DFT code", "energy_above_hull_meV_per_atom": 0, "magnetic_order": "none"}, "notes_on_the_results": {"notes": ["Charges from +1 to −1 were calculated, in a supercell of 78 atoms whose images lie 10.8 Å apart. There, at one mean-value k-point, away from Γ, VASP relaxed ten defect structures with PBEsol, and then, with r²SCAN, the best at each charge that the defect held. A relaxation stops, often at its first step in the second functional, once it is predicted to gain under 4 meV more in the first or 8 meV in the second, and that gain is counted. One that runs out of steps may have up to 50 meV left. The size correction (after Kumagai and Oba) uses a static permittivity of 12.9 to 19.2 by axis. Of three sites it is on the one that is lowest at a charge of −1, by 0.09 and 0.14 eV in PBEsol. Its other charges were started only there, and on another site its levels may differ. Of the four sites that Se has, only three were calculated.", "VASP then ran HSE06 on three of the defect's structures and on the perfect cell, with the atoms held. Those are the states that were stable in r²SCAN or might become so, and the hybrid hasn't tested any other charge. The valence-band top is the perfect cell's highest level, moved by r²SCAN's step from its k-point to the true top, and the gap of 1.0 eV is HSE06's by our DFT code.", "As the Fermi level rises through the gap, the defect's charge goes from 0 to −1. (0/−1) lies 0.29 eV above the valence-band top and 0.72 eV below the conduction-band bottom. No positive state was found to be stable in the gap (though the crossing (+1/0) lies only 0.03 eV inside the valence band).", "Counting from the valence-band top, the study from r²SCAN's energies, in the same gap, has (0/−1) at 0.43 eV.", "At a charge of −1, it has 2 Pd at 2.45 to 2.58 Å and 2 Nb at 2.64 Å, where Se had 2 Pd at 2.44 to 2.65 Å and 2 Nb at 2.64 Å. At a charge of 0, with one unpaired electron and 56% of the atoms' spin on one As, one Pd and two Nb, it has 2 Pd at 2.43 to 2.53 Å and 2 Nb at 2.68 Å, where Se had 2 Pd at 2.44 to 2.65 Å and 2 Nb at 2.64 Å.", "The remaining notes are on the crystal's structure and ground state.", "At its size, the gap in r²SCAN is typically 20 to 40% too narrow, by our tests, and can be under half the real one."], "on_the_method": {"known_error": "Only two deep acceptors' levels were checked, which were 0.06 and 0.13 eV deeper than measured."}}, "run_times": {"this_property": ["Our DFT code, r²SCAN single point (26 atoms, 20 k-points): 37 s on 4 vCPUs (Intel Xeon).", "Our DFT code, HSE06 single point with band energies (26 atoms, 24 k-points, bands at 4 k-points): 7.4 min on 32 vCPUs (Intel Xeon).", "Our DFT code, HSE06 single point (26 atoms, 24 k-points): 7.0 min on 32 vCPUs (Intel Xeon).", "Our DFT code, r²SCAN single point with band energies (26 atoms, 32 k-points, bands at 4 k-points): 84 s on 4 vCPUs (Intel Xeon).", "Our DFT code, r²SCAN DFPT Γ-point phonons, permittivity and Born charges with their ground state (26 atoms, 72 k-points, further k-points of its own for the field's response): 11 min on 16 vCPUs (Intel Xeon).", "pydefect, finite-size charge corrections, 17 runs: 2 to 3 s each on 4 vCPUs (AMD EPYC), summing to 35 s.", "Its runs, timed or not, include those on the perfect crystal, and the semilocal search for the defect's structures."]}}